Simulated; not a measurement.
{"formula": "Ti6InBi", "space_group": "Amm2", "property": "plasma frequency and Fermi velocity", "method": {"name": "r²SCAN", "program": "The DFT code and BoltzTraP2 26.3.1", "known_error": "In our tests on 28 metals, its plasma frequencies missed the measured ones by 13% in the median and were mostly too high, most of all in the magnets Fe and FeSn, at 1.7 and 2.6 times the measured."}, "notes": ["BoltzTraP2 interpolated the bands from 132 irreducible k-points. The sums over the Fermi surface are at 300 K, without spin–orbit coupling. The plasma frequency is Drude's, unscreened. All electrons are taken to have one mean free path λ, which isn't calculated. Correlations that make electrons heavier are left out.", "These are the figures of the magnetic order that is given, and can change much with that order.", "The remaining notes are on the crystal's structure and ground state.", "r²SCAN can give a metal moments that are too large, or that the real one lacks, and can choose the wrong order."], "caution": "The crystal's structure or ground state is in some doubt; see the notes after the results.", "values": {"plasma_frequency_eV": 1.74, "rms_fermi_velocity_1e5_m_per_s": 1.76, "resistivity_times_mean_free_path_1e-16_ohm_m2": 31.3, "lowest_plasma_frequency_eV": 1.36, "highest_plasma_frequency_eV": 2.2, "resistivity_times_mean_free_path_along_best_axis_1e-16_ohm_m2": 20.6, "resistivity_times_mean_free_path_along_worst_axis_1e-16_ohm_m2": 51.4}, "structure": {"cell": {"a": 4.773, "b": 6.231, "c": 9.963}, "sites": [["Ti", "2a", 0, 0, 0], ["Ti", "2b", 0.5, 0, 0.2654], ["Ti", "4d", 0, 0.2572, 0.2222], ["Ti", "4e", 0.5, 0.2624, 0.0423], ["In", "2a", 0, 0, 0.4633], ["Bi", "2b", 0.5, 0, 0.8012]], "relaxed_in": "r²SCAN", "starting_structure": "a calculated one from the Alexandria database"}, "ground_state": {"method": "r²SCAN", "program": "dft", "energy_above_hull_meV_per_atom": 9, "magnetic_order": "antiferromagnetic"}, "notes_on_the_results": {"notes": ["The plasma frequency is 2.20 eV along b, 1.56 along a and 1.36 along c, with a root mean square of 1.74. On their own k-mesh, these sums have 0.69 states per eV and atom at the Fermi level.", "The resistivity times λ is 20.6 × 10⁻¹⁶ Ω m² along b, 36.0 along a and 51.4 along c, with a harmonic mean of 31.3.", "The remaining notes are on the crystal's structure and ground state.", "The crystal's relaxation moved far from the starting structure.", "The crystal lies 9 meV per atom above another structure of this formula, one from OQMD in space group Pm-3."]}, "run_times": {"this_property": ["r²SCAN single point with band energies, 3 runs (16 atoms, 300 k-points, spin-polarised): from 51 s (bands at 60 k-points) to 2.8 min (bands at 320 k-points) on 16 vCPUs (AMD EPYC), summing to 5.1 min.", "BoltzTraP2, band interpolation and Boltzmann transport, 2 runs (16 atoms): 4 s (22 bands, 60 irreducible k-points) and 4 s (20 bands, 132 irreducible k-points) on 4 vCPUs (AMD EPYC).", "Together these used 82 vCPU-minutes."]}}